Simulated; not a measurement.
{"series": "Wet etching by water, with 2 further water molecules: Si–NHSiH₃, with NH₂ or OH on the centre", "what_changes": "the number of OH groups on the centre", "about": "These values are gathered from the members' own records, and the series may have further members that aren't given here. A pair of members is compared in the methods that have both. The methods disagree on it if two put it in opposite orders, each by more than any stated margin, and it's otherwise too close to tell if one is within that margin. Signs are counted likewise. A percentage is null where the mean size is within the margin. Agreement between methods doesn't show that they're right.", "quantities": [{"quantity": "the free-energy barrier at 25 °C, in kJ/mol, as the largest rise from the separate reactants, their complex or an intermediate", "methods_and_checks": ["Each cluster is a free molecule, whose name gives the bond that breaks after a dash, or as atoms 1 and 2 of its SMILES, and one step's rate isn't a film's etch rate. The functionals' values are def2-TZVPD single points by PySCF 2.15.1, in SMD water unless another continuum is named, on B3LYP-D4's structures, which a learned potential proposed, and with B3LYP-D4's vibrations. Any CCSD(T) is Psi4 1.11's DLPNO, with MP2's correction to the basis limit and ωB97M-V's solvation. The separate reactants are the cluster alone, and the etchant with its waters, each at 1 mol/L but for water, which is pure. Every method's barrier is along the path whose top is the lowest found by ωB97M-V, though it may start from a minimum beside that path, and every method's highest free energy is on that same path, which needn't be the lowest by the other methods. These calculations missed their check against measurements. ωB97M-V's barriers are 13 kJ/mol (17%) off on average for molecules in water, and order 49 of 53 clearly different pairs rightly, but its differences are about as far off as the measured ones are large. Against films' etch rates it's 27 kJ/mol (30%) off for Si, Ge and their compounds, and 44 (54%) too low for metals' oxides. It orders only 24 of 35 clear pairs of films rightly, and wrongly makes nitride faster than silica in dilute HF, and Ge slower than Si in H₂O₂."], "members": [{"member": "Si(NH₂)₂(OH)–NHSiH₃", "note": "Associative.", "ωB97M-V": 64.6, "PBE0-D3(BJ)": 54.9, "r²SCAN-D4": 44.2, "LC-ωPBE-D3(BJ)": 58.2, "CCSD(T)": 74.3, "ωB97M-V in C-PCM": 70.7}, {"member": "Si(OH)₃–NHSiH₃", "note": "Associative.", "ωB97M-V": 93.5, "PBE0-D3(BJ)": 85.3, "r²SCAN-D4": 73.4, "LC-ωPBE-D3(BJ)": 88.6, "CCSD(T)": 103.8, "ωB97M-V in C-PCM": 96.1}], "agreement": {"margin": 4.0, "all methods": {"on_each_member's_sign": {"agree": 2, "disagree": 0}, "on_each_pair's_order": {"agree": 1, "disagree": 0}}, "PBE0-D3(BJ) against ωB97M-V": {"on_each_member's_sign": {"agree": 2, "disagree": 0}, "on_each_pair's_order": {"agree": 1, "disagree": 0}, "mean_difference": -8.95, "mean_absolute_difference_as_percent_of_the_mean_size": 11.3, "mean_absolute_difference_in_changes_between_members_as_percent_of_their_mean_size": 5.2}, "r²SCAN-D4 against ωB97M-V": {"on_each_member's_sign": {"agree": 2, "disagree": 0}, "on_each_pair's_order": {"agree": 1, "disagree": 0}, "mean_difference": -20.2, "mean_absolute_difference_as_percent_of_the_mean_size": 25.6, "mean_absolute_difference_in_changes_between_members_as_percent_of_their_mean_size": 1.0}, "LC-ωPBE-D3(BJ) against ωB97M-V": {"on_each_member's_sign": {"agree": 2, "disagree": 0}, "on_each_pair's_order": {"agree": 1, "disagree": 0}, "mean_difference": -5.65, "mean_absolute_difference_as_percent_of_the_mean_size": 7.1, "mean_absolute_difference_in_changes_between_members_as_percent_of_their_mean_size": 5.2}, "CCSD(T) against ωB97M-V": {"on_each_member's_sign": {"agree": 2, "disagree": 0}, "on_each_pair's_order": {"agree": 1, "disagree": 0}, "mean_difference": 10.0, "mean_absolute_difference_as_percent_of_the_mean_size": 12.7, "mean_absolute_difference_in_changes_between_members_as_percent_of_their_mean_size": 2.1}, "ωB97M-V in C-PCM against ωB97M-V": {"on_each_member's_sign": {"agree": 2, "disagree": 0}, "on_each_pair's_order": {"agree": 1, "disagree": 0}, "mean_difference": 4.35, "mean_absolute_difference_as_percent_of_the_mean_size": 5.5, "mean_absolute_difference_in_changes_between_members_as_percent_of_their_mean_size": 12.1}}}, {"quantity": "the path's highest free energy above the separate reactants at 25 °C, in kJ/mol", "methods_and_checks": ["Each cluster is a free molecule, whose name gives the bond that breaks after a dash, or as atoms 1 and 2 of its SMILES, and one step's rate isn't a film's etch rate. The functionals' values are def2-TZVPD single points by PySCF 2.15.1, in SMD water unless another continuum is named, on B3LYP-D4's structures, which a learned potential proposed, and with B3LYP-D4's vibrations. Any CCSD(T) is Psi4 1.11's DLPNO, with MP2's correction to the basis limit and ωB97M-V's solvation. The separate reactants are the cluster alone, and the etchant with its waters, each at 1 mol/L but for water, which is pure. Every method's barrier is along the path whose top is the lowest found by ωB97M-V, though it may start from a minimum beside that path, and every method's highest free energy is on that same path, which needn't be the lowest by the other methods. These calculations missed their check against measurements. ωB97M-V's barriers are 13 kJ/mol (17%) off on average for molecules in water, and order 49 of 53 clearly different pairs rightly, but its differences are about as far off as the measured ones are large. Against films' etch rates it's 27 kJ/mol (30%) off for Si, Ge and their compounds, and 44 (54%) too low for metals' oxides. It orders only 24 of 35 clear pairs of films rightly, and wrongly makes nitride faster than silica in dilute HF, and Ge slower than Si in H₂O₂."], "members": [{"member": "Si(NH₂)₂(OH)–NHSiH₃", "ωB97M-V": 64.6, "PBE0-D3(BJ)": 54.9, "r²SCAN-D4": 44.2, "LC-ωPBE-D3(BJ)": 58.2, "CCSD(T)": 74.3, "ωB97M-V in C-PCM": 70.7}, {"member": "Si(OH)₃–NHSiH₃", "ωB97M-V": 93.5, "PBE0-D3(BJ)": 85.3, "r²SCAN-D4": 73.4, "LC-ωPBE-D3(BJ)": 88.6, "CCSD(T)": 103.8, "ωB97M-V in C-PCM": 96.1}], "agreement": {"margin": 4.0, "all methods": {"on_each_member's_sign": {"agree": 2, "disagree": 0}, "on_each_pair's_order": {"agree": 1, "disagree": 0}}, "PBE0-D3(BJ) against ωB97M-V": {"on_each_member's_sign": {"agree": 2, "disagree": 0}, "on_each_pair's_order": {"agree": 1, "disagree": 0}, "mean_difference": -8.95, "mean_absolute_difference_as_percent_of_the_mean_size": 11.3, "mean_absolute_difference_in_changes_between_members_as_percent_of_their_mean_size": 5.2}, "r²SCAN-D4 against ωB97M-V": {"on_each_member's_sign": {"agree": 2, "disagree": 0}, "on_each_pair's_order": {"agree": 1, "disagree": 0}, "mean_difference": -20.2, "mean_absolute_difference_as_percent_of_the_mean_size": 25.6, "mean_absolute_difference_in_changes_between_members_as_percent_of_their_mean_size": 1.0}, "LC-ωPBE-D3(BJ) against ωB97M-V": {"on_each_member's_sign": {"agree": 2, "disagree": 0}, "on_each_pair's_order": {"agree": 1, "disagree": 0}, "mean_difference": -5.65, "mean_absolute_difference_as_percent_of_the_mean_size": 7.1, "mean_absolute_difference_in_changes_between_members_as_percent_of_their_mean_size": 5.2}, "CCSD(T) against ωB97M-V": {"on_each_member's_sign": {"agree": 2, "disagree": 0}, "on_each_pair's_order": {"agree": 1, "disagree": 0}, "mean_difference": 10.0, "mean_absolute_difference_as_percent_of_the_mean_size": 12.7, "mean_absolute_difference_in_changes_between_members_as_percent_of_their_mean_size": 2.1}, "ωB97M-V in C-PCM against ωB97M-V": {"on_each_member's_sign": {"agree": 2, "disagree": 0}, "on_each_pair's_order": {"agree": 1, "disagree": 0}, "mean_difference": 4.35, "mean_absolute_difference_as_percent_of_the_mean_size": 5.5, "mean_absolute_difference_in_changes_between_members_as_percent_of_their_mean_size": 12.1}}}, {"quantity": "the free energy of the whole reaction with the neutral reagent, between separate molecules with no explicit water at 25 °C, in kJ/mol", "methods_and_checks": ["Each cluster is a free molecule, whose name gives the bond that breaks after a dash, or as atoms 1 and 2 of its SMILES, and one step's rate isn't a film's etch rate. The functionals' values are def2-TZVPD single points by PySCF 2.15.1, in SMD water unless another continuum is named, on B3LYP-D4's structures, which a learned potential proposed, and with B3LYP-D4's vibrations. Any CCSD(T) is Psi4 1.11's DLPNO, with MP2's correction to the basis limit and ωB97M-V's solvation. The separate reactants are the cluster alone, and the etchant with its waters, each at 1 mol/L but for water, which is pure.", "Against eight measured equilibria, ωB97M-V's net reactions are 28 kJ/mol (109%) too favourable for the four in which HF replaces a borate's OH, and 6 (47%) off on average for the rest."], "members": [{"member": "Si(NH₂)₂(OH)–NHSiH₃", "ωB97M-V": -39.7, "PBE0-D3(BJ)": -37.1, "r²SCAN-D4": -42.0, "LC-ωPBE-D3(BJ)": -36.2, "CCSD(T)": -38.1, "ωB97M-V in C-PCM": -42.7}, {"member": "Si(OH)₃–NHSiH₃", "ωB97M-V": -37.4, "PBE0-D3(BJ)": -35.2, "r²SCAN-D4": -40.4, "LC-ωPBE-D3(BJ)": -33.6, "CCSD(T)": -36.3, "ωB97M-V in C-PCM": -41.5}], "agreement": {"margin": 4.0, "all methods": {"on_each_member's_sign": {"agree": 2, "disagree": 0}, "on_each_pair's_order": {"agree": 0, "disagree": 0, "too_close_to_tell": 1}}, "PBE0-D3(BJ) against ωB97M-V": {"on_each_member's_sign": {"agree": 2, "disagree": 0}, "on_each_pair's_order": {"agree": 0, "disagree": 0, "too_close_to_tell": 1}, "mean_difference": 2.4, "mean_absolute_difference_as_percent_of_the_mean_size": 6.2, "mean_absolute_difference_in_changes_between_members_as_percent_of_their_mean_size": null}, "r²SCAN-D4 against ωB97M-V": {"on_each_member's_sign": {"agree": 2, "disagree": 0}, "on_each_pair's_order": {"agree": 0, "disagree": 0, "too_close_to_tell": 1}, "mean_difference": -2.65, "mean_absolute_difference_as_percent_of_the_mean_size": 6.9, "mean_absolute_difference_in_changes_between_members_as_percent_of_their_mean_size": null}, "LC-ωPBE-D3(BJ) against ωB97M-V": {"on_each_member's_sign": {"agree": 2, "disagree": 0}, "on_each_pair's_order": {"agree": 0, "disagree": 0, "too_close_to_tell": 1}, "mean_difference": 3.65, "mean_absolute_difference_as_percent_of_the_mean_size": 9.5, "mean_absolute_difference_in_changes_between_members_as_percent_of_their_mean_size": null}, "CCSD(T) against ωB97M-V": {"on_each_member's_sign": {"agree": 2, "disagree": 0}, "on_each_pair's_order": {"agree": 0, "disagree": 0, "too_close_to_tell": 1}, "mean_difference": 1.35, "mean_absolute_difference_as_percent_of_the_mean_size": 3.5, "mean_absolute_difference_in_changes_between_members_as_percent_of_their_mean_size": null}, "ωB97M-V in C-PCM against ωB97M-V": {"on_each_member's_sign": {"agree": 2, "disagree": 0}, "on_each_pair's_order": {"agree": 0, "disagree": 0, "too_close_to_tell": 1}, "mean_difference": -3.55, "mean_absolute_difference_as_percent_of_the_mean_size": 9.2, "mean_absolute_difference_in_changes_between_members_as_percent_of_their_mean_size": null}}}]}